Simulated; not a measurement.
{"material": "amorphous Hf₀.₇Al₀.₃O₁.₈₅ on 4H-SiC", "family": "amorphous insulators on GaN and silicon carbide", "design": {"channel": "4H-SiC", "host": "Hf", "guest": "Al", "share": 0.3, "nitrogen": 0}, "what": "one periodic stack of amorphous Hf₀.₇Al₀.₃O₁.₈₅ and 4H-SiC(0001), with two interfaces", "formula": "Al10Hf24C120H24O75Si120", "method": "Quenched from the melt with the learned potential PET-MAD, and partly relaxed in r²SCAN with the channel's inner planes held. The barriers use this stack's line-up, HSE06 edges for the channel, and dielectric-dependent PBE0 edges for the vibrating glass. The channel is two mirrored halves, whose backs are capped with hydrogen and face each other across a gap.", "check_against_measurements": {"summary": "Barriers for holes were compared with 18 photoemission values from three groups, mostly of simple oxides on GaN. A change of insulator within one group's values was 0.63 eV off, against 1.03 eV for predicting no change, but among the metal oxides alone it was hardly better than predicting no change. Barriers for electrons failed the same check (1.6 eV off, no better than no change), and oxynitrides, the interface's own dipole and the other properties are unchecked.", "properties": {"barrier for holes": {"bar": "missed, with an error in a change of 0.63 eV, where 0.5 was allowed and predicting no change gives 1.03", "least_change_taken_as_resolved": "0.65 eV"}}, "failed": {"barrier for electrons": "an error in a change of 1.63 eV, against a bar of 0.50 and 1.60 for predicting no change"}}, "known_limit": "Against 12 measured cases on GaN and SiC, ten of this method's conduction edges were within about 0.8 eV, as often high as low. MgO's was about 3 eV too low, and that of an oxide of Al and Ti 1.5 eV too high. So a change in the barrier for electrons between insulators was no better than predicting none.", "caveats": ["By our own rule, a cell is partly crystallised if its cations' strongest Bragg peak is over half a perfect crystal's. Glassy ones have 0.15 to 0.4 of it, and some lie between.", "The hybrid's gaps of these glasses can miss those of real films by about 2 eV either way. Silica's is 9.9 eV against a measured 8.9 (Afanas'ev and Stesmans, 2000), and MgO's barriers on GaN are 2.3 eV for holes and 0.1 for electrons, against a measured 1.2 and 2.8 (Supardan and colleagues, 2019)."], "against_photoemission": "This very pair wasn't compared. In the check's Al₂Hf₂O₇ on 4H-SiC, the insulator's conduction edge over the channel's valence edge is 0.24 eV below one group's measured value, and the barrier for holes is 1.01 eV above one group's measured value. This design may miss by another amount.", "quench_ps": 13.8, "partly_crystallised": false, "strongest_bragg_peak_of_the_cations": 0.273, "barriers_ev": {"electrons": 0.71, "holes": 2.529}, "r2scan_gap_at_one_k_point_ev": 2.782, "largest_force_left_ev_angstrom": 0.109, "structure_from_learned_potential": {"lattice_angstrom": [[9.228, 5.328, 0.0], [-9.228, 5.328, 0.0], [0.0, 0.0, 43.341]], "sites_fractional": [["Si", 0.0018, 0.5018, 0.6314], ["Si", 0.1661, 0.8366, 0.6327], ["Si", 0.0002, 1.0, 0.6347], ["Si", 0.1692, 0.3399, 0.6334], ["Si", 0.3385, 0.671, 0.6315], ["Si", 0.3323, 0.1708, 0.634], ["Si", 0.5059, 0.5078, 0.6334], ["Si", 0.6694, 0.8396, 0.6315], ["Si", 0.4985, 0.0024, 0.6317], ["Si", 0.6667, 0.3377, 0.633], ["Si", 0.8333, 0.668, 0.6322], ["Si", 0.8349, 0.172, 0.6322], ["C", 0.1695, 0.6707, 0.6185], ["C", 0.3314, 0.0032, 0.6182], ["C", 0.1654, 0.1694, 0.6196], ["C", 0.3382, 0.5043, 0.6181], ["C", 0.5014, 0.8372, 0.6171], ["C", 0.5007, 0.3377, 0.6191], ["C", 0.6696, 0.6712, 0.6176], ["C", 0.8368, 0.0049, 0.6186], ["C", 0.6657, 0.1702, 0.6182], ["C", 0.8343, 0.5019, 0.6179], ["C", 0.0, 0.8343, 0.6181], ["C", 0.0023, 0.3367, 0.6171], ["Si", 0.1672, 0.6675, 0.5743], ["Si", 0.3325, 0.0006, 0.5745], ["Si", 0.166, 0.1669, 0.5752], ["Si", 0.3344, 0.5005, 0.5744], ["Si", 0.5001, 0.8338, 0.5739], ["Si", 0.4999, 0.334, 0.5749], ["Si", 0.667, 0.6672, 0.5742], ["Si", 0.8346, 0.0011, 0.5747], ["Si", 0.6664, 0.1675, 0.5745], ["Si", 0.8333, 0.5, 0.5742], ["Si", 1.0, 0.8336, 0.5745], ["Si", 0.0004, 0.3336, 0.5741], ["C", 0.1667, 0.5, 0.5598], ["C", 0.3333, 0.8333, 0.5598], ["C", 0.1667, 1.0, 0.5598], ["C", 0.3333, 0.3333, 0.5598], ["C", 0.5, 0.6667, 0.5598], ["C", 0.5, 0.1667, 0.5598], ["C", 0.6667, 0.5, 0.5598], ["C", 0.8333, 0.8333, 0.5598], ["C", 0.6667, 1.0, 0.5598], ["C", 0.8333, 0.3333, 0.5598], ["C", 0.0, 0.6667, 0.5598], ["C", 0.0, 0.1667, 0.5598], ["Si", 0.1667, 0.5, 0.5161], ["Si", 0.3333, 0.8333, 0.5161], ["Si", 0.1667, 1.0, 0.5161], ["Si", 0.3333, 0.3333, 0.5161], ["Si", 0.5, 0.6667, 0.5161], ["Si", 0.5, 0.1667, 0.5161], ["Si", 0.6667, 0.5, 0.5161], ["Si", 0.8333, 0.8333, 0.5161], ["Si", 0.6667, 1.0, 0.5161], ["Si", 0.8333, 0.3333, 0.5161], ["Si", 0.0, 0.6667, 0.5161], ["Si", 0.0, 0.1667, 0.5161], ["C", 0.1667, 0.6667, 0.5016], ["C", 0.3333, 0.0, 0.5016], ["C", 0.1667, 0.1667, 0.5016], ["C", 0.3333, 0.5, 0.5016], ["C", 0.5, 0.8333, 0.5016], ["C", 0.5, 0.3333, 0.5016], ["C", 0.6667, 0.6667, 0.5016], ["C", 0.8333, 0.0, 0.5016], ["C", 0.6667, 0.1667, 0.5016], ["C", 0.8333, 0.5, 0.5016], ["C", 0.0, 0.8333, 0.5016], ["C", 0.0, 0.3333, 0.5016], ["Si", 0.1667, 0.6667, 0.458], ["Si", 0.3333, 0.0, 0.458], ["Si", 0.1667, 0.1667, 0.458], ["Si", 0.3333, 0.5, 0.458], ["Si", 0.5, 0.8333, 0.458], ["Si", 0.5, 0.3333, 0.458], ["Si", 0.6667, 0.6667, 0.458], ["Si", 0.8333, 0.0, 0.458], ["Si", 0.6667, 0.1667, 0.458], ["Si", 0.8333, 0.5, 0.458], ["Si", 0.0, 0.8333, 0.458], ["Si", 0.0, 0.3333, 0.458], ["C", 1.0, 0.5, 0.4436], ["C", 0.1667, 0.8333, 0.4436], ["C", 0.0, 0.0, 0.4436], ["C", 0.1667, 0.3333, 0.4436], ["C", 0.3333, 0.6667, 0.4436], ["C", 0.3333, 0.1667, 0.4436], ["C", 0.5, 0.5, 0.4436], ["C", 0.6667, 0.8333, 0.4436], ["C", 0.5, 1.0, 0.4436], ["C", 0.6667, 0.3333, 0.4436], ["C", 0.8333, 0.6667, 0.4436], ["C", 0.8333, 0.1667, 0.4436], ["Si", 1.0, 0.5, 0.3999], ["Si", 0.1667, 0.8333, 0.3999], ["Si", 0.0, 0.0, 0.3999], ["Si", 0.1667, 0.3333, 0.3999], ["Si", 0.3333, 0.6667, 0.3999], ["Si", 0.3333, 0.1667, 0.3999], ["Si", 0.5, 0.5, 0.3999], ["Si", 0.6667, 0.8333, 0.3999], ["Si", 0.5, 1.0, 0.3999], ["Si", 0.6667, 0.3333, 0.3999], ["Si", 0.8333, 0.6667, 0.3999], ["Si", 0.8333, 0.1667, 0.3999], ["C", 0.1667, 0.6667, 0.3854], ["C", 0.3333, 0.0, 0.3854], ["C", 0.1667, 0.1667, 0.3854], ["C", 0.3333, 0.5, 0.3854], ["C", 0.5, 0.8333, 0.3854], ["C", 0.5, 0.3333, 0.3854], ["C", 0.6667, 0.6667, 0.3854], ["C", 0.8333, 0.0, 0.3854], ["C", 0.6667, 0.1667, 0.3854], ["C", 0.8333, 0.5, 0.3854], ["C", 0.0, 0.8333, 0.3854], ["C", 0.0, 0.3333, 0.3854], ["H", 0.1667, 0.6667, 0.3607], ["H", 0.3333, 0.0, 0.3607], ["H", 0.1667, 0.1667, 0.3607], ["H", 0.3333, 0.5, 0.3607], ["H", 0.5, 0.8333, 0.3607], ["H", 0.5, 0.3333, 0.3607], ["H", 0.6667, 0.6667, 0.3607], ["H", 0.8333, 0.0, 0.3607], ["H", 0.6667, 0.1667, 0.3607], ["H", 0.8333, 0.5, 0.3607], ["H", 0.0, 0.8333, 0.3607], ["H", 0.0, 0.3333, 0.3607], ["Si", 0.002, 0.5, 0.9987], ["Si", 0.1673, 0.8362, 0.0015], ["Si", 0.997, 0.9973, 0.0009], ["Si", 0.1655, 0.3329, 0.9992], ["Si", 0.3325, 0.671, 0.9998], ["Si", 0.3334, 0.1726, 0.9989], ["Si", 0.4969, 0.5049, 0.0003], ["Si", 0.665, 0.8363, 0.0], ["Si", 0.4964, 0.0012, 0.9995], ["Si", 0.6665, 0.3353, 0.0006], ["Si", 0.8343, 0.6661, 0.9997], ["Si", 0.8337, 0.1666, 0.9998], ["C", 0.1661, 0.6682, 0.0143], ["C", 0.3333, 0.0048, 0.0142], ["C", 0.165, 0.1668, 0.014], ["C", 0.3295, 0.5021, 0.0143], ["C", 0.4986, 0.8357, 0.0145], ["C", 0.4996, 0.3379, 0.0142], ["C", 0.6671, 0.669, 0.0136], ["C", 0.8319, 0.0005, 0.0147], ["C", 0.6657, 0.1658, 0.014], ["C", 0.8353, 0.5006, 0.0141], ["C", 0.9996, 0.8329, 0.0151], ["C", 0.9997, 0.3331, 0.0139], ["Si", 0.1664, 0.6665, 0.058], ["Si", 0.3336, 0.0013, 0.058], ["Si", 0.1665, 0.1669, 0.0578], ["Si", 0.3323, 0.5003, 0.058], ["Si", 0.4998, 0.8339, 0.0581], ["Si", 0.4998, 0.3342, 0.0579], ["Si", 0.6668, 0.667, 0.0578], ["Si", 0.8329, 0.0002, 0.0582], ["Si", 0.6665, 0.1661, 0.0578], ["Si", 0.834, 0.5002, 0.0578], ["Si", 0.9999, 0.8331, 0.0584], ["Si", 1.0, 0.3332, 0.0578], ["C", 0.1667, 0.5, 0.0725], ["C", 0.3333, 0.8333, 0.0725], ["C", 0.1667, 1.0, 0.0725], ["C", 0.3333, 0.3333, 0.0725], ["C", 0.5, 0.6667, 0.0725], ["C", 0.5, 0.1667, 0.0725], ["C", 0.6667, 0.5, 0.0725], ["C", 0.8333, 0.8333, 0.0725], ["C", 0.6667, 1.0, 0.0725], ["C", 0.8333, 0.3333, 0.0725], ["C", 0.0, 0.6667, 0.0725], ["C", 0.0, 0.1667, 0.0725], ["Si", 0.1667, 0.5, 0.1162], ["Si", 0.3333, 0.8333, 0.1162], ["Si", 0.1667, 1.0, 0.1162], ["Si", 0.3333, 0.3333, 0.1162], ["Si", 0.5, 0.6667, 0.1162], ["Si", 0.5, 0.1667, 0.1162], ["Si", 0.6667, 0.5, 0.1162], ["Si", 0.8333, 0.8333, 0.1162], ["Si", 0.6667, 1.0, 0.1162], ["Si", 0.8333, 0.3333, 0.1162], ["Si", 0.0, 0.6667, 0.1162], ["Si", 0.0, 0.1667, 0.1162], ["C", 0.1667, 0.6667, 0.1307], ["C", 0.3333, 0.0, 0.1307], ["C", 0.1667, 0.1667, 0.1307], ["C", 0.3333, 0.5, 0.1307], ["C", 0.5, 0.8333, 0.1307], ["C", 0.5, 0.3333, 0.1307], ["C", 0.6667, 0.6667, 0.1307], ["C", 0.8333, 0.0, 0.1307], ["C", 0.6667, 0.1667, 0.1307], ["C", 0.8333, 0.5, 0.1307], ["C", 0.0, 0.8333, 0.1307], ["C", 0.0, 0.3333, 0.1307], ["Si", 0.1667, 0.6667, 0.1743], ["Si", 0.3333, 0.0, 0.1743], ["Si", 0.1667, 0.1667, 0.1743], ["Si", 0.3333, 0.5, 0.1743], ["Si", 0.5, 0.8333, 0.1743], ["Si", 0.5, 0.3333, 0.1743], ["Si", 0.6667, 0.6667, 0.1743], ["Si", 0.8333, 0.0, 0.1743], ["Si", 0.6667, 0.1667, 0.1743], ["Si", 0.8333, 0.5, 0.1743], ["Si", 0.0, 0.8333, 0.1743], ["Si", 0.0, 0.3333, 0.1743], ["C", 1.0, 0.5, 0.1887], ["C", 0.1667, 0.8333, 0.1887], ["C", 0.0, 0.0, 0.1887], ["C", 0.1667, 0.3333, 0.1887], ["C", 0.3333, 0.6667, 0.1887], ["C", 0.3333, 0.1667, 0.1887], ["C", 0.5, 0.5, 0.1887], ["C", 0.6667, 0.8333, 0.1887], ["C", 0.5, 1.0, 0.1887], ["C", 0.6667, 0.3333, 0.1887], ["C", 0.8333, 0.6667, 0.1887], ["C", 0.8333, 0.1667, 0.1887], ["Si", 1.0, 0.5, 0.2324], ["Si", 0.1667, 0.8333, 0.2324], ["Si", 0.0, 0.0, 0.2324], ["Si", 0.1667, 0.3333, 0.2324], ["Si", 0.3333, 0.6667, 0.2324], ["Si", 0.3333, 0.1667, 0.2324], ["Si", 0.5, 0.5, 0.2324], ["Si", 0.6667, 0.8333, 0.2324], ["Si", 0.5, 1.0, 0.2324], ["Si", 0.6667, 0.3333, 0.2324], ["Si", 0.8333, 0.6667, 0.2324], ["Si", 0.8333, 0.1667, 0.2324], ["C", 0.1667, 0.6667, 0.2469], ["C", 0.3333, 0.0, 0.2469], ["C", 0.1667, 0.1667, 0.2469], ["C", 0.3333, 0.5, 0.2469], ["C", 0.5, 0.8333, 0.2469], ["C", 0.5, 0.3333, 0.2469], ["C", 0.6667, 0.6667, 0.2469], ["C", 0.8333, 0.0, 0.2469], ["C", 0.6667, 0.1667, 0.2469], ["C", 0.8333, 0.5, 0.2469], ["C", 0.0, 0.8333, 0.2469], ["C", 0.0, 0.3333, 0.2469], ["H", 0.1667, 0.6667, 0.2716], ["H", 0.3333, 0.0, 0.2716], ["H", 0.1667, 0.1667, 0.2716], ["H", 0.3333, 0.5, 0.2716], ["H", 0.5, 0.8333, 0.2716], ["H", 0.5, 0.3333, 0.2716], ["H", 0.6667, 0.6667, 0.2716], ["H", 0.8333, 0.0, 0.2716], ["H", 0.6667, 0.1667, 0.2716], ["H", 0.8333, 0.5, 0.2716], ["H", 0.0, 0.8333, 0.2716], ["H", 0.0, 0.3333, 0.2716], ["O", 0.9619, 0.7846, 0.7303], ["O", 0.7383, 0.3649, 0.7959], ["Al", 0.0974, 0.9556, 0.8107], ["Hf", 0.4042, 0.8743, 0.8138], ["O", 0.4979, 0.3656, 0.7202], ["Hf", 0.2777, 0.5502, 0.8674], ["O", 0.3358, 0.1938, 0.9614], ["O", 0.7174, 0.7912, 0.9104], ["O", 0.0755, 0.4966, 0.8875], ["O", 0.1284, 0.4131, 0.8317], ["O", 0.3548, 0.5426, 0.7275], ["Hf", 0.8295, 0.3314, 0.6985], ["O", 0.7296, 0.1836, 0.7294], ["O", 0.8321, 0.1895, 0.6691], ["O", 0.1954, 0.6698, 0.7159], ["O", 0.0197, 0.4956, 0.9613], ["O", 0.9971, 0.9736, 0.6721], ["O", 0.5317, 0.5318, 0.6717], ["O", 0.2719, 0.2305, 0.8898], ["Hf", 0.1138, 0.7699, 0.8609], ["O", 0.2149, 0.8856, 0.8134], ["O", 0.7082, 0.0483, 0.9089], ["O", 0.4458, 0.8293, 0.9117], ["O", 0.0093, 0.4991, 0.6696], ["O", 0.5845, 0.8596, 0.8289], ["Al", 0.9864, 0.8188, 0.6893], ["O", 0.4908, 0.2496, 0.8237], ["Hf", 0.5343, 0.7053, 0.7003], ["Hf", 0.8591, 0.4398, 0.8725], ["Hf", 0.8476, 0.9947, 0.9311], ["O", 0.283, 0.4922, 0.9136], ["O", 0.8032, 0.2729, 0.8414], ["O", 0.835, 0.6656, 0.6708], ["Al", 0.8978, 0.6087, 0.7505], ["O", 0.5312, 0.491, 0.9095], ["O", 0.5168, 0.0458, 0.8511], ["O", 0.0051, 0.1817, 0.9073], ["Hf", 0.0013, 0.7788, 0.9312], ["Hf", 0.7815, 0.8652, 0.8187], ["O", 0.4778, 0.5168, 0.9628], ["O", 0.2274, 0.2311, 0.735], ["O", 0.1668, 0.3862, 0.7739], ["Hf", 0.0602, 0.0679, 0.8727], ["O", 0.5687, 0.0516, 0.7899], ["Al", 0.3462, 0.189, 0.7103], ["Al", 0.3204, 0.832, 0.9387], ["O", 0.1553, 0.834, 0.672], ["O", 0.3383, 0.6665, 0.6705], ["Hf", 0.0426, 0.3787, 0.9271], ["O", 0.2927, 0.74, 0.852], ["Hf", 0.4118, 0.1721, 0.8672], ["Hf", 0.6509, 0.1791, 0.9338], ["Hf", 0.595, 0.9138, 0.8743], ["O", 0.5122, 0.8642, 0.7247], ["Hf", 0.5023, 0.6799, 0.9296], ["Hf", 0.637, 0.4767, 0.8072], ["Al", 0.6636, 0.5062, 0.698], ["O", 0.9803, 0.978, 0.9635], ["Hf", 0.2091, 0.5809, 0.7547], ["O", 0.8929, 0.2021, 0.7798], ["Al", 0.8269, 0.8212, 0.7516], ["O", 0.7815, 0.6304, 0.7765], ["O", 0.9931, 0.9346, 0.9079], ["O", 0.1727, 0.782, 0.9087], ["O", 0.4451, 0.4283, 0.7829], ["O", 0.9828, 0.8659, 0.8435], ["O", 0.8491, 0.6682, 0.9622], ["O", 0.4814, 0.9907, 0.6689], ["O", 0.6637, 0.3248, 0.9636], ["O", 0.4815, 0.9985, 0.9608], ["O", 0.334, 0.0302, 0.7246], ["Al", 0.1674, 0.5109, 0.689], ["O", 0.6594, 0.8384, 0.6687], ["O", 0.6778, 0.3591, 0.6714], ["O", 0.3302, 0.1731, 0.671], ["O", 0.8024, 0.49, 0.7206], ["O", 0.8352, 0.1611, 0.9612], ["O", 0.1694, 0.3313, 0.9607], ["O", 0.6847, 0.6614, 0.8327], ["O", 0.9845, 0.5728, 0.8372], ["O", 0.1606, 0.1383, 0.8255], ["O", 0.5061, 0.6855, 0.8784], ["O", 0.3444, 0.7231, 0.7828], ["O", 0.5173, 0.1927, 0.905], ["Hf", 0.3431, 0.8824, 0.7015], ["Hf", 0.6752, 0.6196, 0.8796], ["O", 0.678, 0.6751, 0.7224], ["O", 0.6768, 0.4454, 0.8584], ["O", 0.3813, 0.4553, 0.8457], ["O", 0.6956, 0.847, 0.7755], ["Hf", 0.9464, 0.3898, 0.8051], ["Al", 0.6288, 0.1945, 0.8189], ["Al", 0.3881, 0.4086, 0.7434], ["O", 0.6597, 0.8412, 0.9619], ["O", 0.9579, 0.9256, 0.7855], ["O", 0.8346, 0.9918, 0.8577], ["O", 0.0377, 0.3813, 0.7198], ["O", 0.0118, 0.5506, 0.7704], ["Hf", 0.3424, 0.3374, 0.9309], ["O", 0.8952, 0.6494, 0.8918], ["O", 0.2243, 0.9922, 0.8692], ["O", 0.1752, 0.8376, 0.963], ["Hf", 0.6756, 0.0116, 0.754], ["Hf", 0.2603, 0.3458, 0.8119], ["Hf", 0.0222, 0.2093, 0.7431], ["O", 0.8351, 0.3372, 0.913], ["O", 0.3424, 0.6938, 0.9615], ["O", 0.8645, 0.0066, 0.7345], ["O", 0.1778, 0.3677, 0.6703]]}, "structure_after_r2scan": {"lattice_angstrom": [[9.228, 5.328, 0.0], [-9.228, 5.328, 0.0], [0.0, 0.0, 43.341]], "sites_fractional": [["Si", 0.0016, 0.499, 0.6315], ["Si", 0.1656, 0.8343, 0.6323], ["Si", 0.9996, 0.997, 0.6347], ["Si", 0.1689, 0.3369, 0.633], ["Si", 0.3377, 0.6685, 0.6309], ["Si", 0.332, 0.1676, 0.6337], ["Si", 0.5053, 0.5042, 0.6327], ["Si", 0.6686, 0.8367, 0.6312], ["Si", 0.4983, 0.9999, 0.6314], ["Si", 0.6663, 0.3347, 0.6331], ["Si", 0.8332, 0.6654, 0.6321], ["Si", 0.8339, 0.1692, 0.6319], ["C", 0.1686, 0.6681, 0.6184], ["C", 0.3314, 0.0008, 0.618], ["C", 0.1651, 0.1667, 0.6195], ["C", 0.3377, 0.5018, 0.6178], ["C", 0.5011, 0.835, 0.6169], ["C", 0.5004, 0.3347, 0.619], ["C", 0.6695, 0.6689, 0.6175], ["C", 0.8364, 0.0026, 0.6186], ["C", 0.6654, 0.1679, 0.6182], ["C", 0.8341, 0.4994, 0.6182], ["C", 0.9997, 0.8321, 0.6179], ["C", 0.0016, 0.3341, 0.6171], ["Si", 0.1669, 0.667, 0.5743], ["Si", 0.3324, 0.0001, 0.5744], ["Si", 0.1657, 0.1664, 0.5752], ["Si", 0.3344, 0.5001, 0.5743], ["Si", 0.5, 0.8334, 0.5738], ["Si", 0.4999, 0.3335, 0.5748], ["Si", 0.6671, 0.6669, 0.5742], ["Si", 0.8346, 0.0007, 0.5747], ["Si", 0.6662, 0.1671, 0.5744], ["Si", 0.8333, 0.4995, 0.5744], ["Si", 0.9999, 0.8332, 0.5744], ["Si", 0.0003, 0.3331, 0.5741], ["C", 0.1667, 0.5, 0.5598], ["C", 0.3333, 0.8333, 0.5598], ["C", 0.1667, 1.0, 0.5598], ["C", 0.3333, 0.3333, 0.5598], ["C", 0.5, 0.6667, 0.5598], ["C", 0.5, 0.1667, 0.5598], ["C", 0.6667, 0.5, 0.5598], ["C", 0.8333, 0.8333, 0.5598], ["C", 0.6667, 1.0, 0.5598], ["C", 0.8333, 0.3333, 0.5598], ["C", 0.0, 0.6667, 0.5598], ["C", 0.0, 0.1667, 0.5598], ["Si", 0.1667, 0.5, 0.5161], ["Si", 0.3333, 0.8333, 0.5161], ["Si", 0.1667, 1.0, 0.5161], ["Si", 0.3333, 0.3333, 0.5161], ["Si", 0.5, 0.6667, 0.5161], ["Si", 0.5, 0.1667, 0.5161], ["Si", 0.6667, 0.5, 0.5161], ["Si", 0.8333, 0.8333, 0.5161], ["Si", 0.6667, 1.0, 0.5161], ["Si", 0.8333, 0.3333, 0.5161], ["Si", 0.0, 0.6667, 0.5161], ["Si", 0.0, 0.1667, 0.5161], ["C", 0.1667, 0.6667, 0.5016], ["C", 0.3333, 0.0, 0.5016], ["C", 0.1667, 0.1667, 0.5016], ["C", 0.3333, 0.5, 0.5016], ["C", 0.5, 0.8333, 0.5016], ["C", 0.5, 0.3333, 0.5016], ["C", 0.6667, 0.6667, 0.5016], ["C", 0.8333, 0.0, 0.5016], ["C", 0.6667, 0.1667, 0.5016], ["C", 0.8333, 0.5, 0.5016], ["C", 0.0, 0.8333, 0.5016], ["C", 0.0, 0.3333, 0.5016], ["Si", 0.1667, 0.6667, 0.458], ["Si", 0.3333, 0.0, 0.458], ["Si", 0.1667, 0.1667, 0.458], ["Si", 0.3333, 0.5, 0.458], ["Si", 0.5, 0.8333, 0.458], ["Si", 0.5, 0.3333, 0.458], ["Si", 0.6667, 0.6667, 0.458], ["Si", 0.8333, 0.0, 0.458], ["Si", 0.6667, 0.1667, 0.458], ["Si", 0.8333, 0.5, 0.458], ["Si", 0.0, 0.8333, 0.458], ["Si", 0.0, 0.3333, 0.458], ["C", 1.0, 0.5, 0.4436], ["C", 0.1667, 0.8333, 0.4436], ["C", 0.0, 0.0, 0.4436], ["C", 0.1667, 0.3333, 0.4436], ["C", 0.3333, 0.6667, 0.4436], ["C", 0.3333, 0.1667, 0.4436], ["C", 0.5, 0.5, 0.4436], ["C", 0.6667, 0.8333, 0.4436], ["C", 0.5, 1.0, 0.4436], ["C", 0.6667, 0.3333, 0.4436], ["C", 0.8333, 0.6667, 0.4436], ["C", 0.8333, 0.1667, 0.4436], ["Si", 1.0, 0.5, 0.3999], ["Si", 0.1667, 0.8333, 0.3999], ["Si", 0.0, 0.0, 0.3999], ["Si", 0.1667, 0.3333, 0.3999], ["Si", 0.3333, 0.6667, 0.3999], ["Si", 0.3333, 0.1667, 0.3999], ["Si", 0.5, 0.5, 0.3999], ["Si", 0.6667, 0.8333, 0.3999], ["Si", 0.5, 1.0, 0.3999], ["Si", 0.6667, 0.3333, 0.3999], ["Si", 0.8333, 0.6667, 0.3999], ["Si", 0.8333, 0.1667, 0.3999], ["C", 0.1667, 0.6667, 0.3854], ["C", 0.3333, 0.0, 0.3854], ["C", 0.1667, 0.1667, 0.3854], ["C", 0.3333, 0.5, 0.3854], ["C", 0.5, 0.8333, 0.3854], ["C", 0.5, 0.3333, 0.3854], ["C", 0.6667, 0.6667, 0.3854], ["C", 0.8333, 0.0, 0.3854], ["C", 0.6667, 0.1667, 0.3854], ["C", 0.8333, 0.5, 0.3854], ["C", 0.0, 0.8333, 0.3854], ["C", 0.0, 0.3333, 0.3854], ["H", 0.1667, 0.6667, 0.3607], ["H", 0.3333, 0.0, 0.3607], ["H", 0.1667, 0.1667, 0.3607], ["H", 0.3333, 0.5, 0.3607], ["H", 0.5, 0.8333, 0.3607], ["H", 0.5, 0.3333, 0.3607], ["H", 0.6667, 0.6667, 0.3607], ["H", 0.8333, 0.0, 0.3607], ["H", 0.6667, 0.1667, 0.3607], ["H", 0.8333, 0.5, 0.3607], ["H", 0.0, 0.8333, 0.3607], ["H", 0.0, 0.3333, 0.3607], ["Si", 0.0014, 0.497, 0.9984], ["Si", 0.1663, 0.8328, 0.0012], ["Si", 0.9966, 0.995, 0.001], ["Si", 0.1648, 0.3298, 0.9996], ["Si", 0.3319, 0.6675, 1.0], ["Si", 0.3326, 0.1688, 0.9992], ["Si", 0.4961, 0.501, 0.0005], ["Si", 0.6644, 0.8332, 0.0002], ["Si", 0.4951, 0.9969, 0.9998], ["Si", 0.6658, 0.3319, 0.0], ["Si", 0.8337, 0.663, 0.0], ["Si", 0.8337, 0.1632, 0.9998], ["C", 0.1653, 0.6653, 0.0142], ["C", 0.3322, 0.0014, 0.0141], ["C", 0.1647, 0.1642, 0.0142], ["C", 0.3291, 0.4992, 0.0144], ["C", 0.4981, 0.8326, 0.0147], ["C", 0.4995, 0.3348, 0.0141], ["C", 0.6663, 0.666, 0.0137], ["C", 0.8314, 0.9978, 0.0149], ["C", 0.6651, 0.1629, 0.0137], ["C", 0.8343, 0.4972, 0.0139], ["C", 0.9994, 0.8305, 0.015], ["C", 0.9991, 0.3306, 0.0138], ["Si", 0.1661, 0.6659, 0.0579], ["Si", 0.3332, 0.0006, 0.058], ["Si", 0.1664, 0.1663, 0.0579], ["Si", 0.3321, 0.4998, 0.058], ["Si", 0.4997, 0.8333, 0.0581], ["Si", 0.4999, 0.3337, 0.0578], ["Si", 0.6667, 0.6664, 0.0578], ["Si", 0.8327, 0.9997, 0.0582], ["Si", 0.6664, 0.1655, 0.0577], ["Si", 0.8338, 0.4994, 0.0577], ["Si", 0.0, 0.8327, 0.0583], ["Si", 0.9998, 0.3328, 0.0577], ["C", 0.1667, 0.5, 0.0725], ["C", 0.3333, 0.8333, 0.0725], ["C", 0.1667, 1.0, 0.0725], ["C", 0.3333, 0.3333, 0.0725], ["C", 0.5, 0.6667, 0.0725], ["C", 0.5, 0.1667, 0.0725], ["C", 0.6667, 0.5, 0.0725], ["C", 0.8333, 0.8333, 0.0725], ["C", 0.6667, 1.0, 0.0725], ["C", 0.8333, 0.3333, 0.0725], ["C", 0.0, 0.6667, 0.0725], ["C", 0.0, 0.1667, 0.0725], ["Si", 0.1667, 0.5, 0.1162], ["Si", 0.3333, 0.8333, 0.1162], ["Si", 0.1667, 1.0, 0.1162], ["Si", 0.3333, 0.3333, 0.1162], ["Si", 0.5, 0.6667, 0.1162], ["Si", 0.5, 0.1667, 0.1162], ["Si", 0.6667, 0.5, 0.1162], ["Si", 0.8333, 0.8333, 0.1162], ["Si", 0.6667, 1.0, 0.1162], ["Si", 0.8333, 0.3333, 0.1162], ["Si", 0.0, 0.6667, 0.1162], ["Si", 0.0, 0.1667, 0.1162], ["C", 0.1667, 0.6667, 0.1307], ["C", 0.3333, 0.0, 0.1307], ["C", 0.1667, 0.1667, 0.1307], ["C", 0.3333, 0.5, 0.1307], ["C", 0.5, 0.8333, 0.1307], ["C", 0.5, 0.3333, 0.1307], ["C", 0.6667, 0.6667, 0.1307], ["C", 0.8333, 0.0, 0.1307], ["C", 0.6667, 0.1667, 0.1307], ["C", 0.8333, 0.5, 0.1307], ["C", 0.0, 0.8333, 0.1307], ["C", 0.0, 0.3333, 0.1307], ["Si", 0.1667, 0.6667, 0.1743], ["Si", 0.3333, 0.0, 0.1743], ["Si", 0.1667, 0.1667, 0.1743], ["Si", 0.3333, 0.5, 0.1743], ["Si", 0.5, 0.8333, 0.1743], ["Si", 0.5, 0.3333, 0.1743], ["Si", 0.6667, 0.6667, 0.1743], ["Si", 0.8333, 0.0, 0.1743], ["Si", 0.6667, 0.1667, 0.1743], ["Si", 0.8333, 0.5, 0.1743], ["Si", 0.0, 0.8333, 0.1743], ["Si", 0.0, 0.3333, 0.1743], ["C", 1.0, 0.5, 0.1887], ["C", 0.1667, 0.8333, 0.1887], ["C", 0.0, 0.0, 0.1887], ["C", 0.1667, 0.3333, 0.1887], ["C", 0.3333, 0.6667, 0.1887], ["C", 0.3333, 0.1667, 0.1887], ["C", 0.5, 0.5, 0.1887], ["C", 0.6667, 0.8333, 0.1887], ["C", 0.5, 1.0, 0.1887], ["C", 0.6667, 0.3333, 0.1887], ["C", 0.8333, 0.6667, 0.1887], ["C", 0.8333, 0.1667, 0.1887], ["Si", 1.0, 0.5, 0.2324], ["Si", 0.1667, 0.8333, 0.2324], ["Si", 0.0, 0.0, 0.2324], ["Si", 0.1667, 0.3333, 0.2324], ["Si", 0.3333, 0.6667, 0.2324], ["Si", 0.3333, 0.1667, 0.2324], ["Si", 0.5, 0.5, 0.2324], ["Si", 0.6667, 0.8333, 0.2324], ["Si", 0.5, 1.0, 0.2324], ["Si", 0.6667, 0.3333, 0.2324], ["Si", 0.8333, 0.6667, 0.2324], ["Si", 0.8333, 0.1667, 0.2324], ["C", 0.1667, 0.6667, 0.2469], ["C", 0.3333, 0.0, 0.2469], ["C", 0.1667, 0.1667, 0.2469], ["C", 0.3333, 0.5, 0.2469], ["C", 0.5, 0.8333, 0.2469], ["C", 0.5, 0.3333, 0.2469], ["C", 0.6667, 0.6667, 0.2469], ["C", 0.8333, 0.0, 0.2469], ["C", 0.6667, 0.1667, 0.2469], ["C", 0.8333, 0.5, 0.2469], ["C", 0.0, 0.8333, 0.2469], ["C", 0.0, 0.3333, 0.2469], ["H", 0.1667, 0.6667, 0.2716], ["H", 0.3333, 0.0, 0.2716], ["H", 0.1667, 0.1667, 0.2716], ["H", 0.3333, 0.5, 0.2716], ["H", 0.5, 0.8333, 0.2716], ["H", 0.5, 0.3333, 0.2716], ["H", 0.6667, 0.6667, 0.2716], ["H", 0.8333, 0.0, 0.2716], ["H", 0.6667, 0.1667, 0.2716], ["H", 0.8333, 0.5, 0.2716], ["H", 0.0, 0.8333, 0.2716], ["H", 0.0, 0.3333, 0.2716], ["O", 0.9586, 0.7715, 0.73], ["O", 0.735, 0.3544, 0.7949], ["Al", 0.0943, 0.9446, 0.8113], ["Hf", 0.4042, 0.8655, 0.813], ["O", 0.4829, 0.3588, 0.7206], ["Hf", 0.2812, 0.5428, 0.8672], ["O", 0.3348, 0.1867, 0.9616], ["O", 0.7207, 0.7708, 0.9128], ["O", 0.0736, 0.4788, 0.8862], ["O", 0.1401, 0.4246, 0.8281], ["O", 0.3459, 0.5352, 0.7234], ["Hf", 0.8387, 0.3301, 0.6983], ["O", 0.7835, 0.1821, 0.7319], ["O", 0.8303, 0.1851, 0.6691], ["O", 0.1966, 0.6693, 0.7158], ["O", 0.0187, 0.4912, 0.9608], ["O", 0.9951, 0.9685, 0.6719], ["O", 0.5301, 0.5244, 0.6711], ["O", 0.2753, 0.2205, 0.8903], ["Hf", 0.1175, 0.7638, 0.8607], ["O", 0.2128, 0.8747, 0.8137], ["O", 0.7075, 0.0342, 0.9092], ["O", 0.4448, 0.8188, 0.9116], ["O", 0.0109, 0.4941, 0.67], ["O", 0.5761, 0.8401, 0.8285], ["Al", 0.9842, 0.8135, 0.6891], ["O", 0.4901, 0.2375, 0.8226], ["Hf", 0.5328, 0.6946, 0.6988], ["Hf", 0.8547, 0.4283, 0.8736], ["Hf", 0.8469, 0.9811, 0.9309], ["O", 0.2816, 0.484, 0.9136], ["O", 0.8008, 0.2661, 0.8412], ["O", 0.8359, 0.6615, 0.6706], ["Al", 0.8932, 0.597, 0.7501], ["O", 0.5248, 0.4775, 0.9101], ["O", 0.5197, 0.0377, 0.8496], ["O", 0.0084, 0.1718, 0.9072], ["Hf", 0.998, 0.7632, 0.9311], ["Hf", 0.7742, 0.8466, 0.8192], ["O", 0.4759, 0.5092, 0.9629], ["O", 0.2099, 0.2115, 0.7323], ["O", 0.1991, 0.3858, 0.7688], ["Hf", 0.0685, 0.0585, 0.8736], ["O", 0.5751, 0.042, 0.7888], ["Al", 0.3375, 0.1806, 0.7098], ["Al", 0.3207, 0.8244, 0.9387], ["O", 0.1544, 0.8304, 0.6717], ["O", 0.3385, 0.6646, 0.6698], ["Hf", 0.042, 0.3691, 0.9272], ["O", 0.2946, 0.7318, 0.8515], ["Hf", 0.4215, 0.1712, 0.8676], ["Hf", 0.6527, 0.1668, 0.9349], ["Hf", 0.5939, 0.9066, 0.8736], ["O", 0.5134, 0.859, 0.7229], ["Hf", 0.5038, 0.6729, 0.9303], ["Hf", 0.6281, 0.4616, 0.8057], ["Al", 0.6522, 0.4903, 0.6989], ["O", 0.9801, 0.9763, 0.9637], ["Hf", 0.2062, 0.5749, 0.7536], ["O", 0.9312, 0.2158, 0.784], ["Al", 0.8227, 0.8066, 0.7521], ["O", 0.7739, 0.6166, 0.7756], ["O", 0.9964, 0.9231, 0.9083], ["O", 0.1728, 0.7716, 0.9083], ["O", 0.4424, 0.4137, 0.7823], ["O", 0.9856, 0.8575, 0.8448], ["O", 0.8482, 0.6637, 0.9626], ["O", 0.482, 0.9881, 0.6686], ["O", 0.663, 0.3179, 0.963], ["O", 0.48, 0.9896, 0.961], ["O", 0.3379, 0.027, 0.7244], ["Al", 0.1757, 0.508, 0.6894], ["O", 0.6583, 0.8336, 0.6684], ["O", 0.6768, 0.3523, 0.6718], ["O", 0.3301, 0.1665, 0.6706], ["O", 0.7913, 0.473, 0.7215], ["O", 0.8361, 0.155, 0.9611], ["O", 0.1672, 0.3254, 0.9611], ["O", 0.6847, 0.642, 0.8331], ["O", 0.9796, 0.5648, 0.8381], ["O", 0.1545, 0.1283, 0.8252], ["O", 0.5103, 0.6774, 0.8788], ["O", 0.3466, 0.7231, 0.7803], ["O", 0.5182, 0.1682, 0.9049], ["Hf", 0.3411, 0.8784, 0.7005], ["Hf", 0.6707, 0.603, 0.8806], ["O", 0.675, 0.666, 0.722], ["O", 0.6613, 0.4175, 0.8625], ["O", 0.3778, 0.4408, 0.8455], ["O", 0.689, 0.8331, 0.7757], ["Hf", 0.9444, 0.3909, 0.8066], ["Al", 0.6283, 0.1845, 0.8179], ["Al", 0.3602, 0.3932, 0.7436], ["O", 0.659, 0.8369, 0.9621], ["O", 0.949, 0.903, 0.7869], ["O", 0.8199, 0.9666, 0.8586], ["O", 0.0451, 0.3868, 0.7199], ["O", 0.0096, 0.5439, 0.7702], ["Hf", 0.3373, 0.3291, 0.9318], ["O", 0.8905, 0.6334, 0.8924], ["O", 0.2313, 0.9877, 0.8688], ["O", 0.1745, 0.8315, 0.9626], ["Hf", 0.6692, 0.9895, 0.7523], ["Hf", 0.2557, 0.3355, 0.811], ["Hf", 0.008, 0.2015, 0.7426], ["O", 0.8353, 0.3246, 0.9133], ["O", 0.3415, 0.6871, 0.9616], ["O", 0.8616, 0.9889, 0.7361], ["O", 0.1778, 0.3632, 0.6698]]}, "definitions": "The barrier for holes is the channel's valence edge less the insulator's, and that for electrons is the insulator's conduction edge less the channel's. By our own rule, the glass's valence edge passes over one filled level for every 20 anions, which in oxides usually puts it 0.2 to 0.7 eV under the highest, and with nitrogen can put it further. Its conduction edge passes over up to as many empty levels that are spread over fewer than ten atoms.", "run_times": ["r²SCAN and HSE06 on the channel's crystal (8 atoms): 8 s on 16 vCPUs (Intel Xeon).", "melt, quench and vibrations of the glass with PET-MAD, 6 runs (114 atoms): 2,317 to 2,909 s each on 4 vCPUs (AMD EPYC).", "r²SCAN relaxation of the glass in the DFT code, 6 runs (114 atoms): 196 to 564 s each on 16 vCPUs (AMD EPYC, Intel Xeon).", "levels of the glass in the DFT code, once with HSE06 and twice with dielectric-dependent PBE0, 6 runs (114 atoms): 466 to 752 s each on 16 vCPUs (AMD EPYC).", "melt and quench of the insulator on the channel with PET-MAD, 10 runs (277 atoms): 1,115 to 5,587 s each on 16 vCPUs (AMD EPYC, Intel Xeon).", "r²SCAN relaxation of the stack in the DFT code, 10 runs (373 atoms): 176 to 544 s each on 16 vCPUs (AMD EPYC, Intel Xeon)."]}